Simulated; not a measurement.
{"formula": "Cs2Mg(SeO4)2·6H2O", "space_group": "P2_1/c", "property": "orbital make-up of the electronic states", "method": {"name": "r²SCAN, with Löwdin's projections of the states", "program": "our DFT code", "known_error": "In our tests on 61 crystals, our DFT code and VASP agreed within 0.05 eV on a centre and 1 point on a share nine times in ten, but another choice of orbitals often changes a share by 10 to 60% of itself, and typically moves a centre by 0.1 eV, or by 0.3 for an early metal's d and 0.7 for a metal's p."}, "notes": ["Our DFT code projects the states on free atoms' orbitals, made orthogonal by Löwdin's method, and our own script averages over energy, so counts and shares are approximate.", "A shell's centre is the mean energy of the middle 80% of its filled states, over all its element's atoms, and its marks are the means around their 10% and 90% points. Its count includes its share of the bonds, so a formally empty shell has one too.", "What a shell has below the lowest energy that is counted, as in the 2s bands of N, O and F, is left out, so its count can be short.", "Energies are from the valence-band top, and states are counted down to −12 eV, or −17 for Cs 5p. A shell may have gaps between its marks, so its centre is a mean and needn't be a level. Weight in a distant band can pull a mark far out, and the centre too.", "The shares of the highest filled and the lowest empty state are means over any states that are degenerate with them. Those within 0.3 eV can differ, since a flatter band nearby can outweigh that state.", "The empty d shell of Cs isn't projected on, so the other atoms' shares take in part of that weight.", "These states are calculated without spin–orbit coupling, which would split Cs 5p and Se 4p.", "The remaining notes are on the crystal's structure and ground state.", "The gap in r²SCAN is typically 20 to 30% too narrow, by our tests."], "caution": "Some of these results are doubtful; see the notes after them.", "structure": {"cell": {"a": 6.473, "b": 12.997, "c": 9.483, "beta": 106.05}, "sites": [["Cs", "4e", 0.3477, 0.1487, 0.6332], ["Mg", "2a", 0, 0, 0], ["H", "4e", 0.0108, 0.6799, 0.6488], ["H", "4e", 0.0742, 0.5939, 0.7678], ["H", "4e", 0.0908, 0.1276, 0.2326], ["H", "4e", 0.3134, 0.0942, 0.2055], ["H", "4e", 0.3333, 0.5582, 0.4017], ["H", "4e", 0.3142, 0.6351, 0.5221], ["Se", "4e", 0.2597, 0.6447, 0.1013], ["O", "4e", 0.0068, 0.1062, 0.8347], ["O", "4e", 0.0404, 0.6859, 0.1413], ["O", "4e", 0.16, 0.1061, 0.1578], ["O", "4e", 0.1974, 0.5728, 0.9531], ["O", "4e", 0.2853, 0.5632, 0.4908], ["O", "4e", 0.4068, 0.5749, 0.2384], ["O", "4e", 0.4051, 0.7439, 0.0784]], "relaxed_in": "r²SCAN", "starting_structure": "a measured one from the Crystallography Open Database"}, "values": {"filled_shells": {"Cs 5p": {"electrons_per_atom": 6.0, "centre_eV": -5.49, "lower_mark_eV": -5.6, "upper_mark_eV": -4.6}, "H 1s": {"electrons_per_atom": 0.4, "centre_eV": -6.41, "lower_mark_eV": -7.4, "upper_mark_eV": -3.8}, "Se 4p": {"electrons_per_atom": 1.4, "centre_eV": -4.68, "lower_mark_eV": -6.0, "upper_mark_eV": -3.2}, "O 2p": {"electrons_per_atom": 5.0, "centre_eV": -2.36, "lower_mark_eV": -6.4, "upper_mark_eV": -0.2}}, "shares_within_0.3_eV_of_the_valence_band_top_percent": {"O 2p": 98, "the rest": 1}, "shares_within_0.3_eV_of_the_conduction_band_bottom_percent": {"O 2p": 26, "H 1s": 8, "the rest": 66}, "shares_of_the_highest_filled_state_percent": {"O 2p": 98, "the rest": 2}, "shares_of_the_lowest_empty_state_percent": {"O 2p": 22, "H 1s": 8, "the rest": 70}}, "ground_state": {"method": "r²SCAN", "program": "our DFT code", "energy_above_hull_meV_per_atom": 0, "magnetic_order": "none"}, "notes_on_the_results": {"notes": ["The highest energy at which Cs 5p holds most of the states is −5.37 eV, and the next band begins 0.20 eV above that.", "The rest of the states lies in shells that aren't named, such as most elements' outer s, or in no orbital, as between the atoms. At the conduction-band bottom it is so large that the named shells are a poor description. Most metals' empty p shells aren't projected on, so their neighbours' counts and shares take in part of that weight."]}, "run_times": {"this_property": ["Our DFT code, r²SCAN single point with density of states (62 atoms, 36 k-points, 270-point k-mesh for the density of states): 2.3 min on 16 vCPUs (AMD EPYC)."]}}